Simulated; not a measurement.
{"formula": "ScMgZn3", "space_group": "Cmcm", "property": "optical response and colour of a metal", "method": {"name": "r²SCAN", "program": "dft", "known_error": "In our tests on 21 metals, its reflectance near 633 nm missed the measured one by 4 percentage points in the median, but by 19 to 28 in copper, TiN and AuAl₂, and in an earlier test by 38 in VN."}, "notes": ["The spectrum is that of independent particles, without local fields or spin–orbit coupling. The free electrons' damping isn't calculated, but taken as 0.1 eV. The transitions between bands are smeared by 0.1 eV, and their lifetimes, which would smooth peaks and dips, are left out.", "A reflectance is a flat surface's at normal incidence, and the colour is that of its mirror reflection in daylight. They and ε are means over polarisations. The film is free-standing and has that mean ε, and the sunlight is AM1.5G. The sphere is far smaller than the wavelength, and a value for a range is a mean over photon energy. The dip is the lowest clear local minimum from 390 to 750 nm, and its place is only rough.", "The lowest plasmon is taken as the first energy at which ε₁ rises through zero with an ε₂ under 2, or under 5 if that zero is sharp. The strongest peak of energy loss can lie far higher. Over 8 eV ε₁ often grazes zero, so the plasmon can be many eV wide, and another zero could have counted. Its energy hasn't been tested against measurement."], "structure": {"cell": {"a": 3.169, "b": 25.23, "c": 4.341}, "sites": [["Sc", "4c", 0, 0.0739, 0.25], ["Mg", "4c", 0, 0.7851, 0.25], ["Zn", "4c", 0, 0.3781, 0.25], ["Zn", "4c", 0, 0.476, 0.25], ["Zn", "4c", 0, 0.6724, 0.25]], "relaxed_in": "r²SCAN", "starting_structure": "a calculated one from the Alexandria database"}, "values": {"unscreened_plasma_energy_of_free_electrons_eV": 4.68, "least_unscreened_plasma_energy_over_polarisations_eV": 2.88, "polarisation_of_plasmon_and_onset": "along a", "lowest_plasmon_eV": 13.18, "interband_onset_eV": null, "reflectance_percent": {"450 nm": 60, "550 nm": 56, "633 nm": 65, "650 nm": 66}, "permittivity_at_633_nm": {"ε1": -11, "ε2": 18}, "dip_in_reflectance": {"wavelength_nm": 530, "reflectance_percent": 56}, "interband_ε2": {"0.5 eV": 86, "0.75 eV": 49, "1 eV": 45, "1.25 eV": 34, "1.5 eV": 28, "2 eV": 16, "3 eV": 13, "5 eV": 6.5}, "plasmonic_quality_−ε1/ε2_at_633_nm": 0.61, "colour_CIELAB": {"L*": 81, "a*": 5, "b*": -1, "C*": 6}, "sunlight_absorbed_by_an_opaque_piece_percent": 33, "daylight_through_a_10_nm_film_percent": 26, "width_of_hyperbolic_range_eV": 0.0, "absorption_of_a_small_sphere_in_water_um2_per_um3": {"400 to 700 nm": 16, "700 to 1350 nm": 4.0}, "mean_interband_ε2_from_800_to_2500_nm": 45}, "ground_state": {"method": "r²SCAN", "program": "dft", "energy_above_hull_meV_per_atom": 25, "magnetic_order": "none"}, "notes_on_the_results": {"notes": ["The free electrons' plasma energy is 4.68 eV (6.2 along a, 2.9 along b and 4.3 along c). The plasmon is given for light polarised along a, where the crystal conducts best. With the transitions between bands, the lowest plasmon lies at 13.18 eV, where that polarisation's ε₁ rises through zero and ε₂, with the free electrons' part, is 0.39.", "For light polarised along a, the ε₂ of the transitions between bands is already over 1 at 0.3 eV, the lowest energy that is looked at, so no onset is given. A clear window, in which it stays under 1 just above the plasmon, is looked for only where the plasmon lies under 5 eV.", "At 633 nm, depending on the polarisation, it reflects 70% along a, 66% along b and 60% along c, a contrast of 10 points.", "The absorption of a small sphere of it in water has no strong, clear peak between 0.5 and 5 eV, but rises to 77 μm² per μm³ by 5 eV. The sphere's plasmon needs ε₁ near −3.5 and a small ε₂.", "From 0.65 eV to 1.04 eV, ε₁ is negative for one polarisation and positive for another, and that is the widest of several such stretches. But to count as hyperbolic it has to be larger in size than ε₂ in both, and no such range is 0.05 eV wide. Within that stretch it comes nearest at 0.80 eV, where ε is −73 + 45i along a, 9.9 + 63i along b and −14 + 48i along c."]}, "run_times": {"this_property": ["r²SCAN single point with independent-particle optics (10 atoms, 450 k-points, 124 bands, k·p interpolation between the k-points): 1.9 min on 4 vCPUs (AMD EPYC)."]}}